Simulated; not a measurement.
{"material": "amorphous SiO₂/largely crystalline HfO₂ with an oxide layer of 75% In and 25% V", "family": "dipole layers between amorphous silica and largely crystalline hafnia", "design": {"dopant": "In", "codopant": "V", "share": 25}, "added_cations_1e14_per_cm2": {"In": 5.44, "V": 1.81}, "method": "Learned potentials made this structure. NEP89 quenched the two films, and PET-MAD relaxed them, and then, with every mass set to 25 u, melted the middle of the stack at 5000 K, held it at 3200 K for 4.5 ps, cooled it to 1400 K in 9 ps and then to 100 K, and relaxed it. r²SCAN at 500 eV (PAW, Γ point, dipole correction) then relaxed it for up to 12 steps, towards 0.12 eV/Å. Atoms tagged 0 stayed where the potentials put them, and those tagged 2 moved as one body. The undoped stacks' and crystalline oxides' values were calculated beforehand in the DFT code, with the same PAW files. A threshold shift is the vacuum step of a blank, which is the same stack with a layer of HfO₂, less this stack's.", "check_against_measurements": "This method missed its check: for six elements, differences between mean shifts were 0.32 V off, where 0.25 was allowed and predicting no change gives 0.44. That supports a large change's direction, and not its size. The other quantities are unchecked. No measured shift was compared for In. No measured shift was compared for V.", "limits": "There is no silicon channel, gate metal or fixed charge, and the layer was put at the interface by hand. The potentials have no explicit long-range electrostatics. PET-MAD's energies favour large dipoles more than r²SCAN's do, so it probably exaggerates differences between layers. The slab's free faces can set its gap. The melt's height is fixed by an assumed volume for each oxide, which the added thickness mostly repeats.", "note": "This is one small glass. Its step scatters from glass to glass by 0.6 to 1.2 V, depending on the layer, so only the mean of many is a prediction. A state's shares are as the DFT code divides it among the atoms, and another division would give other shares.", "zero_of_the_shifts": "The blank only adds HfO₂ to HfO₂, which should shift nothing, yet its vacuum step lies 0.26 ± 0.05 V from that of the stack with no layer, for an unknown cause. So the zero of these shifts is unsure by about that much, and those from the blank were mostly more negative than the measured ones. This layer's mean shift is negative from the blank and positive from the stack with no layer, so the calculation doesn't show which way it moves a threshold.", "threshold_shift_of_all_cells_V": {"mean": -0.093, "standard_error": 0.066, "cells": 123, "mean_from_the_stack_with_no_layer": 0.174}, "r2SCAN": {"vacuum_step_hafnia_less_silica_eV": -1.119, "slab_gap_eV": 2.819, "highest_filled_state_shares": {"O": 0.94, "Si": 0.0, "Hf": 0.05, "In": 0.0, "V": 0.0}, "lowest_empty_state_shares": {"O": 0.28, "Si": 0.0, "Hf": 0.02, "In": 0.04, "V": 0.66}, "threshold_shift_V": -0.465, "largest_force_left_eV_per_angstrom": 0.113, "dopants": {"In": {"effective_coordination_number": 4.5, "oxygen_bond_angstrom": 2.106, "share_of_its_oxygens_on_Si": 0.3, "share_of_its_oxygens_on_Hf": 0.55}, "V": {"effective_coordination_number": 3.92, "oxygen_bond_angstrom": 1.708, "share_of_its_oxygens_on_Si": 0.12, "share_of_its_oxygens_on_Hf": 0.5}}, "Si_O_Si_bridges": 45, "oxygens_on_one_Si": 6, "O_O_bonds": 0}, "structure_from_the_learned_potentials": {"cell_angstrom": [10.5, 10.5, 29.0], "elements": "O O Si O O O O Si O O O Si O O O Si O Si Si O O O O O O O Si O Si Si O O O Si O O Si O Si O Si O O O O Si O O Si O Si O O O O Si O O Si O O Si Si O O Si Si O Si Si O O O Hf O Hf O Hf Hf Hf Hf Hf O O O O O Hf O O O O O O O Hf O Hf O Hf O Hf O O Hf O Hf O Hf O O O Hf O O O O Hf O O O O O Hf O Hf Hf O O O Hf O Hf O O O O Hf O Hf O O O O O O In In In In V O O O O O O O V O O O In O In O", "tags": "0111011001111001111101001101100101010000011001100000110001111011000011011112221212222212111212112221222111221211112221221212112112111111222221211111111111111111111111", "positions_angstrom": [[8.967, 6.445, 8.084], [9.89, 10.471, 12.609], [1.354, 3.354, 11.656], [4.919, 6.951, 9.558], [9.405, 0.626, 7.971], [6.568, 5.466, 13.825], [9.164, 4.812, 10.141], [9.169, 3.607, 6.216], [5.308, 5.463, 5.257], [5.374, 3.661, 12.139], [8.008, 8.779, 12.429], [7.657, 7.414, 11.716], [3.381, 7.639, 11.642], [7.286, 8.563, 7.848], [1.901, 3.538, 7.498], [0.75, 0.322, 11.827], [8.354, 0.114, 10.477], [2.031, 4.342, 8.873], [9.582, 10.385, 9.414], [3.011, 9.866, 9.839], [4.008, 9.13, 7.337], [3.615, 4.738, 9.094], [6.119, 5.39, 7.689], [0.86, 5.498, 8.758], [3.746, 8.574, 13.985], [5.514, 10.286, 15.502], [3.455, 10.267, 8.333], [8.043, 3.807, 12.264], [2.586, 8.455, 12.855], [6.698, 5.622, 6.138], [3.082, 10.198, 5.175], [0.436, 0.276, 10.219], [2.336, 0.606, 7.509], [8.333, 10.359, 12.122], [7.866, 4.524, 5.79], [1.118, 1.854, 12.194], [9.377, 0.523, 6.344], [7.292, 7.122, 5.782], [1.704, 3.716, 5.895], [3.676, 7.601, 5.042], [1.979, 0.696, 5.914], [1.972, 9.854, 12.296], [5.979, 7.241, 11.969], [3.804, 6.419, 7.222], [4.608, 0.813, 8.855], [4.066, 2.749, 12.488], [5.244, 9.441, 10.854], [8.884, 2.026, 5.891], [8.414, 7.812, 8.759], [9.402, 3.874, 7.801], [4.685, 5.792, 8.413], [0.396, 0.261, 5.766], [1.485, 3.374, 10.046], [2.814, 3.769, 12.196], [2.661, 4.949, 5.332], [9.754, 5.168, 8.706], [0.123, 4.007, 5.533], [0.172, 4.348, 12.199], [6.656, 4.038, 13.068], [3.719, 3.863, 16.647], [7.658, 7.438, 10.121], [7.172, 8.71, 6.214], [9.18, 4.814, 11.738], [4.13, 1.419, 11.493], [8.358, 9.813, 5.845], [4.127, 9.036, 5.721], [3.829, 6.07, 5.639], [2.122, 2.226, 5.338], [4.814, 7.851, 10.895], [4.334, 0.246, 10.417], [5.762, 9.239, 5.548], [9.657, 8.791, 9.059], [9.163, 4.388, 18.281], [7.514, 3.052, 18.373], [3.874, 9.437, 20.289], [3.868, 9.323, 22.424], [0.367, 5.442, 23.904], [2.116, 1.487, 23.527], [3.22, 5.984, 16.986], [7.364, 4.079, 22.434], [5.707, 5.337, 19.79], [2.117, 6.739, 23.532], [9.107, 5.489, 21.952], [7.369, 7.887, 23.958], [9.104, 0.238, 21.94], [0.366, 7.885, 23.954], [1.985, 7.128, 18.303], [0.366, 4.076, 22.429], [0.681, 2.544, 16.573], [4.06, 8.26, 16.701], [9.337, 7.017, 18.068], [5.619, 8.209, 22.143], [7.186, 1.387, 19.567], [2.115, 5.488, 21.948], [8.968, 0.525, 15.493], [0.343, 8.286, 18.556], [7.364, 2.634, 23.956], [7.366, 9.325, 22.424], [9.113, 2.963, 22.14], [8.968, 5.824, 19.803], [9.116, 8.209, 22.14], [0.365, 9.324, 22.425], [7.361, 0.192, 23.898], [3.683, 4.36, 20.341], [10.41, 0.518, 16.644], [0.262, 6.96, 20.155], [9.112, 1.488, 23.526], [5.615, 2.962, 22.142], [2.325, 0.242, 19.832], [5.618, 5.491, 21.95], [4.143, 1.366, 19.762], [6.827, 2.274, 16.722], [0.352, 3.301, 18.424], [1.545, 6.065, 15.729], [3.868, 0.189, 23.897], [2.118, 2.959, 22.137], [0.367, 2.632, 23.949], [8.91, 0.199, 19.758], [5.614, 0.239, 21.938], [3.867, 7.884, 23.954], [7.185, 6.662, 19.737], [2.117, 8.209, 22.14], [7.412, 9.49, 20.352], [5.618, 6.738, 23.536], [1.728, 2.091, 19.334], [3.621, 2.936, 18.581], [5.614, 1.485, 23.527], [0.363, 9.745, 20.262], [4.326, 6.168, 18.632], [0.358, 0.192, 23.896], [5.654, 0.013, 19.839], [9.48, 1.771, 18.463], [1.98, 5.751, 19.878], [9.424, 9.754, 18.069], [5.538, 3.54, 18.752], [1.649, 9.961, 18.082], [7.363, 5.442, 23.914], [9.115, 6.739, 23.536], [3.863, 2.631, 23.956], [3.866, 4.076, 22.431], [2.113, 0.236, 21.944], [7.502, 4.199, 20.286], [3.866, 5.441, 23.906], [0.593, 8.545, 16.204], [3.509, 1.346, 17.166], [6.064, 9.592, 18.05], [5.667, 4.057, 15.873], [2.54, 2.335, 15.535], [5.269, 7.09, 14.059], [2.917, 9.934, 16.356], [0.572, 7.262, 15.062], [6.672, 7.82, 15.725], [3.921, 2.322, 14.033], [1.525, 0.438, 15.295], [1.291, 7.65, 13.465], [0.413, 4.398, 20.265], [6.6, 3.045, 14.331], [6.908, 5.017, 17.22], [5.649, 8.987, 16.541], [2.043, 4.53, 18.228], [4.478, 5.871, 15.446], [7.287, 0.743, 12.904], [8.12, 6.469, 16.53], [8.703, 6.296, 12.217], [7.13, 1.138, 14.929], [9.497, 6.654, 14.998]]}, "structure_after_r2SCAN": {"cell_angstrom": [10.5, 10.5, 29.0], "elements": "O O Si O O O O Si O O O Si O O O Si O Si Si O O O O O O O Si O Si Si O O O Si O O Si O Si O Si O O O O Si O O Si O Si O O O O Si O O Si O O Si Si O O Si Si O Si Si O O O Hf O Hf O Hf Hf Hf Hf Hf O O O O O Hf O O O O O O O Hf O Hf O Hf O Hf O O Hf O Hf O Hf O O O Hf O O O O Hf O O O O O Hf O Hf Hf O O O Hf O Hf O O O O Hf O Hf O O O O O O In In In In V O O O O O O O V O O O In O In O", "tags": "0111011001111001111101001101100101010000011001100000110001111011000011011112221212222212111212112221222111221211112221221212112112111111222221211111111111111111111111", "positions_angstrom": [[8.967, 6.445, 8.084], [9.983, 10.382, 12.585], [1.493, 3.27, 11.682], [4.962, 6.921, 9.567], [9.405, 0.626, 7.971], [6.752, 5.334, 13.745], [9.238, 4.775, 10.155], [9.169, 3.607, 6.216], [5.308, 5.463, 5.257], [5.553, 3.43, 12.259], [8.093, 8.696, 12.425], [7.724, 7.324, 11.731], [3.461, 7.57, 11.667], [7.286, 8.563, 7.848], [1.901, 3.538, 7.498], [0.848, 0.215, 11.809], [8.422, 0.063, 10.476], [2.038, 4.343, 8.874], [9.634, 10.356, 9.395], [3.057, 9.819, 9.838], [4.008, 9.13, 7.337], [3.618, 4.745, 9.087], [6.119, 5.39, 7.689], [0.86, 5.498, 8.758], [3.808, 8.346, 14.071], [5.854, 9.857, 15.526], [3.455, 10.267, 8.333], [8.223, 3.682, 12.257], [2.656, 8.32, 12.906], [6.698, 5.622, 6.138], [3.082, 10.198, 5.175], [0.506, 0.191, 10.2], [2.336, 0.606, 7.509], [8.43, 10.263, 12.104], [7.866, 4.524, 5.79], [1.228, 1.752, 12.162], [9.377, 0.523, 6.344], [7.292, 7.122, 5.782], [1.704, 3.716, 5.895], [3.676, 7.601, 5.042], [1.979, 0.696, 5.914], [2.037, 9.72, 12.331], [6.048, 7.165, 11.999], [3.804, 6.419, 7.222], [4.608, 0.813, 8.855], [4.206, 2.578, 12.556], [5.31, 9.374, 10.837], [8.884, 2.026, 5.891], [8.414, 7.812, 8.759], [9.402, 3.874, 7.801], [4.685, 5.792, 8.413], [0.396, 0.261, 5.766], [1.598, 3.359, 10.074], [2.956, 3.613, 12.28], [2.661, 4.949, 5.332], [9.754, 5.168, 8.706], [0.123, 4.007, 5.533], [0.316, 4.288, 12.2], [6.864, 3.86, 13.124], [3.934, 3.428, 16.729], [7.701, 7.412, 10.134], [7.172, 8.71, 6.214], [9.311, 4.747, 11.751], [4.209, 1.295, 11.516], [8.358, 9.813, 5.845], [4.127, 9.036, 5.721], [3.829, 6.07, 5.639], [2.122, 2.226, 5.338], [4.895, 7.785, 10.928], [4.398, 0.172, 10.399], [5.762, 9.239, 5.548], [9.682, 8.77, 9.013], [9.406, 3.869, 18.338], [7.755, 2.54, 18.449], [4.13, 8.908, 20.352], [4.124, 8.78, 22.484], [0.622, 4.899, 23.964], [2.371, 0.944, 23.588], [3.441, 5.524, 17.045], [7.619, 3.536, 22.494], [5.949, 4.841, 19.833], [2.372, 6.196, 23.592], [9.362, 4.946, 22.013], [7.624, 7.344, 24.019], [9.36, -0.304, 22.001], [0.622, 7.342, 24.015], [2.213, 6.634, 18.344], [0.621, 3.533, 22.49], [0.908, 2.06, 16.644], [4.361, 7.834, 16.704], [9.584, 6.507, 18.134], [5.875, 7.666, 22.204], [7.425, 0.864, 19.614], [2.371, 4.945, 22.009], [9.154, 0.142, 15.556], [0.582, 7.779, 18.625], [7.619, 2.091, 24.017], [7.621, 8.782, 22.485], [9.368, 2.42, 22.201], [9.218, 5.3, 19.871], [9.371, 7.666, 22.2], [0.62, 8.781, 22.486], [7.616, -0.351, 23.959], [3.925, 3.83, 20.39], [10.608, 0.028, 16.684], [0.516, 6.437, 20.22], [9.367, 0.946, 23.587], [5.87, 2.42, 22.203], [2.579, -0.288, 19.889], [5.873, 4.948, 22.011], [4.397, 0.818, 19.745], [7.027, 1.852, 16.762], [0.597, 2.78, 18.504], [1.855, 5.77, 15.684], [4.123, -0.354, 23.958], [2.373, 2.417, 22.198], [0.622, 2.089, 24.01], [9.154, -0.319, 19.821], [5.869, -0.303, 21.999], [4.122, 7.341, 24.015], [7.446, 6.146, 19.848], [2.372, 7.666, 22.2], [7.67, 8.97, 20.413], [5.873, 6.195, 23.597], [1.991, 1.569, 19.393], [3.862, 2.426, 18.63], [5.87, 0.942, 23.588], [0.616, 9.215, 20.319], [4.541, 5.678, 18.706], [0.614, -0.351, 23.957], [5.908, -0.523, 19.904], [9.716, 1.259, 18.537], [2.228, 5.237, 19.939], [9.668, 9.256, 18.129], [5.776, 3.033, 18.813], [1.932, 9.436, 18.135], [7.618, 4.899, 23.975], [9.37, 6.197, 23.596], [4.118, 2.089, 24.017], [4.122, 3.533, 22.491], [2.369, -0.306, 22.005], [7.748, 3.676, 20.332], [4.122, 4.899, 23.966], [0.732, 8.137, 16.248], [3.756, 0.883, 17.152], [6.358, 9.107, 18.111], [5.87, 3.64, 15.989], [2.741, 1.895, 15.584], [5.344, 6.798, 14.132], [3.15, 9.468, 16.366], [0.762, 6.894, 15.074], [6.93, 7.384, 15.764], [4.112, 2.099, 14.089], [1.734, -0.013, 15.337], [1.383, 7.459, 13.491], [0.664, 3.868, 20.334], [6.966, 2.895, 14.418], [7.121, 4.59, 17.349], [5.954, 8.569, 16.577], [2.251, 4.049, 18.273], [4.706, 5.442, 15.492], [7.403, 0.651, 12.911], [8.344, 6.008, 16.597], [8.812, 6.231, 12.208], [7.352, 0.861, 14.943], [9.737, 6.157, 15.058]]}, "run_times": ["melt and quench of 2 cells with the learned potential PET-MAD, 64 runs (166 atoms): 2,128 to 5,548 s each on 4 vCPUs (AMD EPYC, Intel Xeon).", "r²SCAN relaxation, 127 runs (166 atoms): 118 to 1,987 s each on 16 vCPUs (AMD EPYC, Intel Xeon).", "HSE06 single point, 4 runs (166 atoms): 522 to 996 s each on 16 vCPUs (AMD EPYC, Intel Xeon)."]}